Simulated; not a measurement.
{"formula": "YSc4Pt5", "space_group": "P4/mmm", "property": "relaxed structure and formation energy", "method": {"name": "r²SCAN", "program": "our DFT code", "known_error": "On alloys and other crystals with few anions or none in our tests, it missed measured formation enthalpies by 0.05 eV per atom and volumes by 1.5% on average. Its competing phases and elements may have used any of our builds. Put on one zero, their energies agreed within 0.13 meV per atom in nine of ten, but about one magnetic run in fifty ended in another state."}, "notes": ["A learned potential took the relaxation's first steps, and DFT finished it. No distortion of lower symmetry was looked for, except any that an order of spins or orbitals brings, so the crystal may be unstable against one.", "The values with spin–orbit coupling rest on a further run, with no atom moved. All the others leave it out. In our tests on six compounds, our DFT code and VASP differed by 0.01 eV per atom on average in the coupling's effect on the formation energy.", "The hull is built from a list of measured and predicted phases of these elements, in the same method. Most of those were relaxed by a learned potential and then loosely by DFT, which in a few left the potential's cell as it was.", "In our tests the cohesive energies of 22 transition metals missed by 0.4 eV per atom on average, and a compound carries its elements' errors in proportion.", "The states at the Fermi level are averaged over about 0.1 eV.", "A label such as Sc1 counts that element's sites, in the structure's order.", "The formation energy is relative to hcp Y (ferromagnetic in r²SCAN, unlike the real metal; the moments lower that metal by about 40 meV per Y atom), hcp Sc (ferromagnetic in r²SCAN, unlike the real metal; the moments lower that metal by about 40 meV per Sc atom) and fcc Pt.", "Our list of phases has no other structure of this formula, so none was compared."], "structure": {"cell": {"a": 3.331, "c": 16.538}, "sites": [["Y", "1a", 0, 0, 0], ["Sc", "2g", 0, 0, 0.2092], ["Sc", "2g", 0, 0, 0.4035], ["Pt", "1d", 0.5, 0.5, 0.5], ["Pt", "2h", 0.5, 0.5, 0.1184], ["Pt", "2h", 0.5, 0.5, 0.3096]], "relaxed_in": "r²SCAN", "before_relaxation": {"source": "a calculated one from the Alexandria database", "space_group": "P4/mmm", "cell": {"a": 3.292, "c": 17.171}, "sites": [["Y", "1a", 0, 0, 0], ["Sc", "2g", 0, 0, 0.2071], ["Sc", "2g", 0, 0, 0.4026], ["Pt", "1d", 0.5, 0.5, 0.5], ["Pt", "2h", 0.5, 0.5, 0.1156], ["Pt", "2h", 0.5, 0.5, 0.3063]]}}, "values": {"formation_energy_eV_per_atom": -1.3, "energy_above_hull_meV_per_atom": 29, "cohesive_energy_eV_per_atom": 6.16, "band_gap_eV": 0.0, "states_at_fermi_level_per_eV_per_atom": 0.45, "unenhanced_sommerfeld_coefficient_mJ_per_K2_per_mol_of_atoms": 1.06, "density_g_per_cm3": 11.26, "volume_Å3_per_atom": 18.35, "magnetic_order": "none", "formation_energy_with_spin_orbit_eV_per_atom": -1.275, "band_gap_with_spin_orbit_eV": 0.0, "states_at_fermi_level_with_spin_orbit_per_eV_per_atom": 0.45, "dimensions_of_bonding": 3, "is_polar": false, "nearest_neighbours_Å": {"Sc–Pt": 2.79, "Y–Pt": 3.06}, "neighbours": {"Y": "8 Pt at 3.06 Å, 4 Y at 3.33 Å and 2 Sc at 3.46 Å", "Sc1": "8 Pt (4 at 2.79 and 4 at 2.88 Å), 5 Sc (1 at 3.21 and 4 at 3.33 Å) and 1 Y at 3.46 Å", "Sc2": "8 Pt (4 at 2.82 and 4 at 2.85 Å) and 6 Sc (1 at 3.19, 1 at 3.21 and 4 at 3.33 Å)", "Pt1": "8 Sc at 2.85 Å and 6 Pt (2 at 3.15 and 4 at 3.33 Å)", "Pt2": "4 Sc at 2.79 Å, 4 Y at 3.06 Å and 5 Pt (1 at 3.16 and 4 at 3.33 Å)", "Pt3": "8 Sc (4 at 2.82 and 4 at 2.88 Å) and 6 Pt (1 at 3.15, 1 at 3.16 and 4 at 3.33 Å)"}, "lowest_mixture_of_other_formulas": [{"formula": "ScPt", "space_group": "Cmcm", "share_of_atoms": 0.6, "formation_energy_eV_per_atom": -1.32, "structure_is_from": "OQMD"}, {"formula": "YScPt2", "space_group": "Cmcm", "share_of_atoms": 0.4, "formation_energy_eV_per_atom": -1.342, "structure_is_from": "our own calculations"}], "energy_above_that_mixture_meV_per_atom": 29}, "notes_on_the_results": {"notes": ["The ScPt in the mixture lies 15 meV per atom below a measured form, which is in space group Pm-3m (COD 1523662).", "The relaxed crystal is itself among the listed phases, one from Alexandria.", "No lower state came from starting with parallel or opposed spins."]}, "run_times": {"relaxation_and_ground_state": ["The learned potential PET-MAD, first guess at the structure, which DFT may not use (10 atoms): 8 s on 4 vCPUs (AMD EPYC).", "Our DFT code, r²SCAN single point, 9 runs (10 atoms): from 11 s (50 k-points, spin-polarised) to 37 s (256 k-points, spin-polarised, light settings) on 4 vCPUs (AMD EPYC), summing to 3.3 min.", "Our DFT code, r²SCAN single point, 2 runs (20 atoms, 128 k-points, spin-polarised, light settings): 11 to 15 s each on 16 vCPUs (AMD EPYC).", "Our DFT code, r²SCAN relaxation, 2 runs (10 atoms, 4 steps): 7 s (484 k-points) and 11 s (256 k-points) on 16 vCPUs (AMD EPYC).", "Our DFT code, r²SCAN single point with band energies (10 atoms, 288 k-points, bands at 141 k-points): 15 s on 16 vCPUs (AMD EPYC).", "Our DFT code, r²SCAN single point with density of states (10 atoms, 98 k-points, 784-point k-mesh for the density of states): 25 s on 4 vCPUs (AMD EPYC).", "Our DFT code, r²SCAN+SOC single point with density of states (10 atoms, 98 k-points, 784-point k-mesh for the density of states): 23 s on 16 vCPUs (AMD EPYC).", "Together these used 37 vCPU-minutes."]}}